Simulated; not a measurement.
{"formula": "Fe2H2Br7", "space_group": "P1", "property": "magnetic ground state among collinear orders", "method": {"name": "r²SCAN+U+rVV10 (U = 2.5 eV on Fe)", "program": "dft", "known_error": "On oxides and halides with a U in our tests, it told rightly whether a magnet has a net moment or is an antiferromagnet in 158 of 184, missed measured ordered moments by 0.3 μB on average, and gave an order to 10 of 11 that really have none. Its competing phases and elements may have used any of our builds. Put on one zero, their energies agreed within 0.13 meV per atom in nine of ten, but about one magnetic run in fifty ended in another state."}, "notes": ["The moments are spins alone, and a site's is that within a sphere whose radius is about 0.4 of its atom's shortest bond.", "A label such as Fe1 counts that element's sites, in the structure's order.", "In our tests on five chlorides and bromides, the gap in r²SCAN with a U was up to 1.5 eV too narrow.", "With a U, an order of the d orbitals can distort a crystal far more than it really does."], "caution": "Some of these results are doubtful; see the notes after them.", "structure": {"cell": {"a": 6.562, "b": 6.953, "c": 6.982, "alpha": 98.94, "beta": 100.6, "gamma": 102.76}, "sites": [["Fe", "1a", 0, 0, 0], ["Fe", "1a", 0.4421, 0.4786, 0.5058], ["H", "1a", 0.0905, 0.4377, 0.099], ["H", "1a", 0.2282, 0.0012, 0.4002], ["Br", "1a", 0.1211, 0.4397, 0.6003], ["Br", "1a", 0.3116, 0.0103, 0.8854], ["Br", "1a", 0.4133, 0.5906, 0.2001], ["Br", "1a", 0.534, 0.1656, 0.4631], ["Br", "1a", 0.713, 0.717, 0.7595], ["Br", "1a", 0.8619, 0.311, 0.0304], ["Br", "1a", 0.9935, 0.8817, 0.3231]], "relaxed_in": "r²SCAN+U+rVV10 (U = 2.5 eV on Fe)", "starting_structure": "a calculated one from the Alexandria database"}, "values": {"magnetic_order": "antiferromagnetic", "kind_of_order_is_decided_in_this_method": false, "net_moment_μB_per_formula_unit": 0.0, "site_moments_μB": {"Fe1": [3.46, -3.46], "Fe2": [3.84, -3.84], "Br5": [0.09, -0.09], "Br2": [0.06, -0.06], "Br1": [0.18, -0.18], "Br3": [0.1, -0.1], "Br4": [0.09, -0.09]}, "list_of_orders_from_another_structure_or_filling": [{"order": "spins opposed in all of the Fe–Fe pairs at 4.55 Å, all at 4.95 Å, all at 6.19 Å and all at 6.24 Å", "energy_meV_per_magnetic_atom": -26}, {"order": "the ground state's order (spins opposed in none of the Fe–Fe pairs at 4.55 Å, all at 4.95 Å, half at 6.19 Å and all at 6.24 Å)", "energy_meV_per_magnetic_atom": -25}, {"order": "spins opposed in all of the Fe–Fe pairs at 4.55 Å, all at 4.95 Å, none at 6.19 Å and all at 6.24 Å", "energy_meV_per_magnetic_atom": -25}, {"order": "spins opposed in none of the Fe–Fe pairs at 4.55 Å, all at 4.95 Å, all at 6.19 Å and none at 6.24 Å", "energy_meV_per_magnetic_atom": -25}, {"order": "parallel spins", "energy_meV_per_magnetic_atom": 0}]}, "ground_state": {"method": "r²SCAN+U+rVV10", "program": "dft", "energy_above_hull_meV_per_atom": 97}, "notes_on_the_results": {"notes": ["By their coarse meshes of k-points, the list's energies can be several meV off.", "The runs in the list of orders had another structure, spin state or filling of the orbitals than the ground state, so their energies don't measure the coupling of its spins.", "Some of its opposed spins lie within one molecule or ion, so they may only be paired there, with no long-range order.", "The crystal's relaxation began in space group C2/m with 11 atoms in the primitive cell, and didn't keep that symmetry.", "The magnetic order is undecided, since the lowest states are too close to rank with confidence. One of them has a net moment of 1.0 μB per formula unit, and the values are for another. Spins are parallel out to 4.50 Å, and opposed in all of the Fe1–Fe2 pairs at 4.90 Å and in none at 5.86 Å. The spins form (010) layers 3.2 to 3.5 Å apart, two up and two down. The pairs that Br bridges at over 140° are Fe–Br–Fe at 4.90 Å (173°), all opposed.", "This is the lowest state found from 13 collinear starts. The list's distances and energies, per Fe, are from rougher runs with fewer k-points, on the structure to which parallel spins first relaxed. With the two compared states relaxed and with the full k-points, this state lies 26 meV per Fe below parallel spins. The order that is lowest in the list ends 0.1 meV per Fe above this one. The gap depends on the order: in r²SCAN+U+rVV10 and on the same k-points, another state, with a net moment of 1.0 μB per formula unit, has a gap that is 0.07 eV narrower. The list leaves out further states, from −24 up.", "Parallel spins gain 75 meV per Fe by a distortion that changes the crystal's symmetry, to which an opposed order led, and the comparison allows for that.", "The electrons with a U may settle in several states, and this is the lowest that a search found in this cell. The orbitals with a U have less symmetry than the starting structure, and the atoms were free to follow. A run that starts from free atoms' orbitals, with high parallel spins, ends instead in another insulating state. That lies 6 meV per atom above the lowest state that a search of the orbitals finds, with both on a starting guess that a learned potential had relaxed and DFT hadn't."]}}